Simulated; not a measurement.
{"material": "amorphous SiO₂/largely crystalline HfO₂ with an oxide layer of 75% Ba and 25% Ta", "family": "dipole layers between amorphous silica and largely crystalline hafnia", "design": {"dopant": "Ta", "codopant": "Ba", "share": 75}, "added_cations_1e14_per_cm2": {"Ba": 5.44, "Ta": 1.81}, "method": "Learned potentials made this structure. NEP89 quenched the two films, and PET-MAD relaxed them, and then, with every mass set to 25 u, melted the middle of the stack at 5000 K, held it at 3200 K for 4.5 ps, cooled it to 1400 K in 9 ps and then to 100 K, and relaxed it. r²SCAN at 500 eV (PAW, Γ point, dipole correction) then relaxed it for up to 12 steps, towards 0.12 eV/Å. Atoms tagged 0 stayed where the potentials put them, and those tagged 2 moved as one body. The undoped stacks' and crystalline oxides' values were calculated beforehand in the DFT code, with the same PAW files. A threshold shift is the vacuum step of a blank, which is the same stack with a layer of HfO₂, less this stack's.", "check_against_measurements": "This method missed its check: for six elements, differences between mean shifts were 0.32 V off, where 0.25 was allowed and predicting no change gives 0.44. That supports a large change's direction, and not its size. The other quantities are unchecked. No measured shift was compared for Ba.", "limits": "There is no silicon channel, gate metal or fixed charge, and the layer was put at the interface by hand. The potentials have no explicit long-range electrostatics. PET-MAD's energies favour large dipoles more than r²SCAN's do, so it probably exaggerates differences between layers. The slab's free faces can set its gap. The melt's height is fixed by an assumed volume for each oxide, which the added thickness mostly repeats.", "note": "This is one small glass. Its step scatters from glass to glass by 0.6 to 1.2 V, depending on the layer, so only the mean of many is a prediction. A state's shares are as the DFT code divides it among the atoms, and another division would give other shares.", "zero_of_the_shifts": "The blank only adds HfO₂ to HfO₂, which should shift nothing, yet its vacuum step lies 0.26 ± 0.05 V from that of the stack with no layer, for an unknown cause. So the zero of these shifts is unsure by about that much, and those from the blank were mostly more negative than the measured ones.", "threshold_shift_of_all_cells_V": {"mean": -1.09, "standard_error": 0.079, "cells": 127, "mean_from_the_stack_with_no_layer": -0.825}, "r2SCAN": {"vacuum_step_hafnia_less_silica_eV": -0.356, "slab_gap_eV": 4.218, "highest_filled_state_shares": {"Si": 0.01, "O": 0.96, "Hf": 0.02, "Ba": 0.01, "Ta": 0.01}, "lowest_empty_state_shares": {"Si": 0.0, "O": 0.39, "Hf": 0.6, "Ba": 0.0, "Ta": 0.0}, "threshold_shift_V": -1.576, "largest_force_left_eV_per_angstrom": 0.864, "dopants": {"Ba": {"effective_coordination_number": 5.46, "oxygen_bond_angstrom": 2.724, "share_of_its_oxygens_on_Si": 0.72, "share_of_its_oxygens_on_Hf": 0.28}, "Ta": {"effective_coordination_number": 4.66, "oxygen_bond_angstrom": 1.922, "share_of_its_oxygens_on_Si": 0.27, "share_of_its_oxygens_on_Hf": 0.45}}, "Si_O_Si_bridges": 40, "oxygens_on_one_Si": 16, "O_O_bonds": 0}, "structure_from_the_learned_potentials": {"cell_angstrom": [10.5, 10.5, 30.0], "elements": "Si O O O O Si Si O O O Si O Si O O Si Si O Si Si O O O O O O O Si O O Si O O O O O O O Si O Si Si O O Si O Si O O O O Si O O O O Si O O O Si O O Si O O Si O O Si Si Si O Hf Hf O O O O O O O O Hf O Hf O O O O O Hf O Hf O Hf O O O O O Hf Hf O O Hf Hf O O O O O Hf Hf O O O O Hf Hf O O O O Hf Hf O O O O Hf Hf O O Hf Hf O Hf Hf O O O Hf O O Ba O Ba O O O Ba Ta O Ba Ta Ba O O O O O Ba", "tags": "0000010110110111001010101011001011000011011001010110110111100001101001002212221211111122212121211221211122121112221111221221121112222221122122111111111111111111111", "positions_angstrom": [[2.89, 8.423, 5.978], [7.888, 6.806, 6.327], [8.286, 2.009, 7.305], [9.665, 8.575, 5.83], [4.387, 8.602, 5.403], [10.273, 10.138, 17.738], [6.776, 9.222, 8.86], [3.339, 5.957, 9.595], [8.907, 3.523, 13.292], [8.072, 8.752, 7.996], [10.234, 9.981, 12.655], [10.016, 7.159, 10.459], [1.938, 3.24, 7.045], [7.18, 0.038, 9.686], [8.448, 1.735, 16.929], [9.004, 5.863, 10.168], [1.843, 8.073, 8.519], [3.144, 2.26, 6.566], [7.288, 9.784, 13.553], [1.388, 6.0, 6.52], [5.864, 2.01, 10.775], [4.971, 0.527, 5.813], [0.632, 8.604, 12.43], [1.742, 9.541, 5.621], [9.815, 4.709, 10.972], [8.966, 5.626, 8.515], [7.546, 6.018, 10.744], [10.061, 3.669, 12.21], [0.643, 9.047, 7.978], [0.4, 2.81, 6.741], [9.931, 1.422, 10.407], [2.182, 4.626, 6.282], [1.705, 6.437, 11.995], [8.418, 1.991, 10.585], [7.006, 9.18, 5.568], [5.868, 2.868, 6.257], [1.496, 6.551, 8.052], [10.315, 5.756, 6.223], [0.881, 7.57, 11.209], [6.088, 8.211, 9.867], [8.16, 8.385, 6.402], [7.158, 1.049, 10.944], [0.766, 0.121, 16.618], [10.125, 0.452, 6.35], [8.85, 5.644, 6.891], [4.353, 3.747, 9.618], [0.329, 9.528, 6.44], [1.91, 8.273, 10.123], [4.987, 1.571, 8.317], [0.244, 2.4, 11.393], [0.813, 4.246, 13.171], [9.874, 1.693, 7.322], [9.976, 10.454, 11.105], [7.07, 0.474, 12.431], [2.157, 7.042, 5.543], [7.056, 10.388, 15.049], [2.746, 4.81, 17.124], [2.403, 4.07, 11.208], [8.875, 9.334, 13.334], [5.635, 9.435, 7.733], [4.702, 1.822, 6.724], [6.578, 3.609, 8.619], [3.113, 8.473, 7.595], [2.142, 4.947, 12.543], [0.49, 0.379, 13.693], [1.97, 3.516, 8.63], [2.888, 4.432, 9.72], [10.328, 1.296, 8.807], [8.047, 4.34, 6.427], [5.456, 2.668, 9.392], [7.188, 3.207, 7.149], [5.518, 9.542, 6.12], [3.49, 2.133, 22.769], [10.49, 0.663, 24.162], [1.756, 7.322, 19.274], [6.986, 2.132, 22.774], [5.235, 4.62, 24.539], [5.241, 7.061, 24.59], [5.265, 8.672, 20.894], [5.242, 9.87, 24.535], [5.842, 5.738, 14.506], [5.694, 1.496, 17.303], [8.744, 9.163, 20.861], [3.504, 10.041, 20.378], [5.209, 0.693, 20.677], [10.432, 4.84, 20.468], [10.487, 4.661, 22.582], [10.484, 7.384, 22.777], [10.495, 9.912, 22.578], [0.036, 3.327, 19.149], [1.742, 9.867, 24.533], [5.311, 7.507, 18.585], [3.487, 4.661, 22.584], [3.556, 4.808, 20.468], [10.488, 2.135, 22.776], [6.959, 4.882, 20.421], [1.695, 8.674, 20.93], [3.488, 7.382, 22.78], [8.736, 4.62, 24.538], [4.776, 7.209, 16.752], [6.992, 7.38, 22.771], [1.92, 2.318, 19.157], [7.179, 0.138, 17.025], [1.859, 3.468, 20.884], [1.742, 1.808, 24.586], [3.491, 0.662, 24.16], [5.282, 2.06, 19.179], [8.734, 7.065, 24.597], [6.809, 3.57, 18.891], [6.32, 9.266, 18.497], [3.446, 0.905, 18.867], [3.494, 9.907, 22.579], [6.988, 5.914, 24.166], [8.736, 3.25, 23.064], [5.271, 3.549, 20.991], [6.439, 8.489, 13.229], [8.721, 5.872, 20.275], [3.35, 5.134, 13.549], [6.987, 0.665, 24.165], [8.738, 8.5, 23.062], [7.4, 1.042, 19.359], [1.736, 4.617, 24.538], [8.742, 9.873, 24.53], [5.211, 6.007, 20.102], [8.673, 2.578, 18.762], [1.737, 8.498, 23.062], [0.502, 8.959, 18.709], [0.138, 6.213, 18.654], [3.691, 3.36, 19.084], [5.236, 1.813, 24.592], [5.237, 3.252, 23.064], [5.241, 8.498, 23.063], [1.732, 7.059, 24.592], [6.988, 9.91, 22.581], [10.483, 5.913, 24.168], [6.856, 9.91, 20.436], [4.19, 4.516, 16.413], [1.739, 3.25, 23.062], [3.485, 5.912, 24.169], [8.665, 3.421, 20.897], [8.736, 1.813, 24.591], [6.989, 4.658, 22.583], [0.133, 9.984, 20.524], [9.184, 6.809, 16.073], [10.116, 0.789, 18.96], [8.042, 6.425, 13.454], [2.223, 5.989, 16.095], [4.474, 7.682, 11.894], [1.706, 0.743, 20.611], [1.85, 3.464, 17.3], [1.726, 6.01, 20.768], [0.196, 2.368, 15.288], [8.906, 6.146, 17.727], [7.127, 6.51, 18.317], [6.5, 3.502, 15.806], [4.164, 6.243, 15.17], [1.236, 8.42, 15.18], [8.855, 9.514, 17.354], [2.942, 5.718, 18.554], [3.538, 7.769, 14.303], [3.44, 8.452, 19.001], [8.79, 4.338, 17.399], [5.69, 6.119, 8.689]]}, "structure_after_r2SCAN": {"cell_angstrom": [10.5, 10.5, 30.0], "elements": "Si O O O O Si Si O O O Si O Si O O Si Si O Si Si O O O O O O O Si O O Si O O O O O O O Si O Si Si O O Si O Si O O O O Si O O O O Si O O O Si O O Si O O Si O O Si Si Si O Hf Hf O O O O O O O O Hf O Hf O O O O O Hf O Hf O Hf O O O O O Hf Hf O O Hf Hf O O O O O Hf Hf O O O O Hf Hf O O O O Hf Hf O O O O Hf Hf O O Hf Hf O Hf Hf O O O Hf O O Ba O Ba O O O Ba Ta O Ba Ta Ba O O O O O Ba", "tags": "0000010110110111001010101011001011000011011001010110110111100001101001002212221211111122212121211221211122121112221111221221121112222221122122111111111111111111111", "positions_angstrom": [[2.89, 8.423, 5.978], [7.888, 6.806, 6.327], [8.286, 2.009, 7.305], [9.665, 8.575, 5.83], [4.387, 8.602, 5.403], [10.46, 9.988, 17.511], [6.776, 9.222, 8.86], [3.363, 5.925, 9.52], [8.876, 3.406, 13.253], [8.072, 8.752, 7.996], [10.315, 9.913, 12.666], [9.996, 7.117, 10.495], [1.938, 3.24, 7.045], [7.176, 0.075, 9.602], [8.501, 1.467, 16.636], [8.952, 5.853, 10.166], [1.843, 8.073, 8.519], [3.144, 2.26, 6.566], [7.314, 9.632, 13.367], [1.388, 6.0, 6.52], [5.904, 2.03, 10.772], [4.971, 0.527, 5.813], [0.672, 8.514, 12.452], [1.742, 9.541, 5.621], [9.722, 4.665, 10.962], [8.966, 5.626, 8.515], [7.473, 6.0, 10.676], [10.028, 3.629, 12.18], [0.643, 9.047, 7.978], [0.4, 2.81, 6.741], [9.982, 1.384, 10.415], [2.182, 4.626, 6.282], [1.733, 6.378, 11.928], [8.466, 1.941, 10.592], [7.006, 9.18, 5.568], [5.868, 2.868, 6.257], [1.496, 6.551, 8.052], [10.315, 5.756, 6.223], [0.897, 7.526, 11.197], [6.111, 8.186, 9.834], [8.16, 8.385, 6.402], [7.173, 1.034, 10.888], [1.142, 0.455, 16.965], [10.125, 0.452, 6.35], [8.85, 5.644, 6.891], [4.358, 3.733, 9.642], [0.329, 9.528, 6.44], [1.9, 8.253, 10.114], [4.987, 1.571, 8.317], [0.274, 2.389, 11.389], [0.755, 4.264, 13.134], [9.874, 1.693, 7.322], [10.117, 10.431, 11.114], [7.049, 0.366, 12.317], [2.157, 7.042, 5.543], [6.978, 10.214, 14.825], [2.91, 4.592, 16.793], [2.354, 4.025, 11.151], [8.913, 9.297, 13.219], [5.635, 9.435, 7.733], [4.702, 1.822, 6.724], [6.578, 3.609, 8.619], [3.113, 8.473, 7.595], [2.118, 4.893, 12.491], [0.599, 0.23, 13.762], [1.97, 3.516, 8.63], [2.894, 4.412, 9.698], [10.328, 1.296, 8.807], [8.047, 4.34, 6.427], [5.461, 2.669, 9.392], [7.188, 3.207, 7.149], [5.518, 9.542, 6.12], [3.609, 1.645, 22.385], [10.608, 0.175, 23.778], [1.885, 6.874, 18.894], [7.104, 1.645, 22.389], [5.354, 4.132, 24.155], [5.359, 6.574, 24.206], [5.425, 8.193, 20.452], [5.36, 9.382, 24.151], [5.936, 5.581, 14.135], [5.818, 1.104, 16.947], [8.839, 8.598, 20.514], [3.576, 9.635, 19.986], [5.295, 0.214, 20.343], [10.661, 4.289, 20.071], [10.605, 4.173, 22.198], [10.603, 6.896, 22.392], [10.614, 9.424, 22.194], [0.169, 2.793, 18.69], [1.861, 9.379, 24.149], [5.442, 7.123, 18.449], [3.606, 4.174, 22.199], [3.647, 4.295, 20.102], [10.606, 1.648, 22.392], [7.025, 4.495, 20.031], [1.791, 8.183, 20.542], [3.607, 6.894, 22.395], [8.854, 4.132, 24.153], [5.071, 6.94, 16.533], [7.111, 6.892, 22.386], [2.056, 1.805, 18.535], [7.34, -0.2, 16.754], [1.954, 2.971, 20.46], [1.861, 1.321, 24.201], [3.609, 0.175, 23.776], [5.394, 1.625, 18.843], [8.853, 6.577, 24.212], [6.892, 3.181, 18.552], [6.668, 8.765, 18.158], [3.648, 0.445, 18.464], [3.613, 9.419, 22.194], [7.107, 5.426, 23.782], [8.855, 2.762, 22.68], [5.374, 3.064, 20.605], [6.568, 8.293, 13.028], [8.919, 5.338, 19.807], [3.38, 5.012, 13.42], [7.106, 0.177, 23.78], [8.856, 8.012, 22.677], [7.396, 0.654, 19.008], [1.854, 4.129, 24.154], [8.861, 9.385, 24.145], [5.267, 5.578, 19.919], [8.732, 2.189, 18.49], [1.856, 8.01, 22.677], [0.635, 8.614, 18.247], [0.333, 5.723, 18.314], [3.795, 2.912, 18.641], [5.354, 1.326, 24.208], [5.356, 2.764, 22.68], [5.36, 8.01, 22.678], [1.85, 6.571, 24.207], [7.107, 9.422, 22.197], [10.602, 5.425, 23.783], [6.992, 9.495, 20.09], [4.323, 4.292, 16.039], [1.857, 2.763, 22.678], [3.604, 5.424, 23.785], [8.821, 2.937, 20.533], [8.855, 1.325, 24.207], [7.108, 4.17, 22.198], [0.21, 9.486, 20.177], [9.087, 6.587, 16.054], [9.86, 0.262, 18.848], [8.224, 6.37, 13.489], [2.396, 5.922, 15.957], [4.706, 7.21, 11.804], [1.778, 0.257, 20.074], [1.988, 3.279, 16.892], [1.867, 5.54, 20.392], [0.161, 2.366, 15.229], [8.968, 5.706, 17.631], [7.145, 5.957, 18.276], [6.563, 3.06, 15.353], [4.359, 6.091, 14.978], [1.637, 8.518, 15.137], [9.284, 9.463, 16.558], [3.2, 5.358, 18.27], [3.715, 7.648, 14.148], [3.542, 8.075, 18.617], [8.898, 3.972, 17.073], [5.703, 6.138, 8.566]]}, "run_times": ["melt and quench of 2 cells with the learned potential PET-MAD, 64 runs (163 atoms): 2,052 to 5,131 s each on 4 vCPUs (AMD EPYC, Intel Xeon).", "r²SCAN relaxation, 128 runs (163 atoms): 124 to 1,197 s each on 16 vCPUs (AMD EPYC, Intel Xeon).", "HSE06 single point, 4 runs (163 atoms): 412 to 1,347 s each on 16 vCPUs (AMD EPYC, Intel Xeon)."]}